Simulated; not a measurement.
{"formula": "Ni2Pt2Zn3", "space_group": "C2/m", "property": "electric field gradients and quadrupole couplings", "method": {"name": "r²SCAN", "program": "our DFT code", "known_error": "These runs use's own PAW data, which differ from the ground state's."}, "notes": ["The gradients are for atoms at rest. Vzz is the tensor's principal value of largest size. A coupling is the size of eQVzz/h, for the isotope's tabulated quadrupole moment Q (Stone, IAEA, INDC(NDS)-0833, 2021). A site's number counts its element's sites in the structure's order.", "Spin–orbit coupling is left out, which can move the gradients at and beside Pt. In our tests it moved some heavy elements' by next to nothing, and Bi's in Bi₂Se₃ by over half.", "We haven't compared a gradient at Pt with measurement, so the known error doesn't cover it."], "caution": "Some of these results are doubtful; see the notes after them.", "structure": {"cell": {"a": 8.065, "b": 3.843, "c": 5.976, "beta": 100.11}, "sites": [["Ni", "4i", 0.1378, 0, 0.4297], ["Pt", "4i", 0.2958, 0, 0.8443], ["Zn", "2a", 0, 0, 0], ["Zn", "4i", 0.4177, 0, 0.3001]], "relaxed_in": "r²SCAN", "starting_structure": "a calculated one from the Alexandria database"}, "values": {"sites": {"Ni": {"Vzz_1e21_V_per_m2": -0.39, "asymmetry": 0.01, "isotope": "61Ni", "quadrupole_coupling_size_MHz": 1.51, "highest_NQR_line_MHz": 0.755}, "Pt": {"Vzz_1e21_V_per_m2": 12.1, "asymmetry": 0.23, "Vzz_axis": "at 48° to its shortest bond (to Ni)"}, "Zn1": {"Vzz_1e21_V_per_m2": 3.75, "asymmetry": 0.55, "isotope": "67Zn", "quadrupole_coupling_size_MHz": 11.1, "highest_NQR_line_MHz": 3.15}, "Zn2": {"Vzz_1e21_V_per_m2": 2.11, "asymmetry": 0.81, "isotope": "67Zn", "quadrupole_coupling_size_MHz": 6.24, "highest_NQR_line_MHz": 1.7}}}, "ground_state": {"method": "r²SCAN", "program": "our DFT code", "energy_above_hull_meV_per_atom": 95, "magnetic_order": "none"}, "notes_on_the_results": {"notes": ["By Löwdin's projections in our DFT code, Pt's d orbitals hold 9.30 electrons, and dxy + dx²−y² − (dxz + dyz)/2 − dz² is −0.02, with z along the axis of Vzz. These counts move charge from anions to cations, so they compare only between sites with like neighbours, and to about 0.03 electron. A positive imbalance makes Vzz more positive, but uneven p orbitals, which aren't counted, often outweigh it.", "The gradient at Pt is what is left of large parts that cancel.", "The gradient at Ni is less sure than the known error says. In our repeats of gradients over 0.3 × 10²¹ V/m² that passed our other checks, our DFT code's and VASP's sizes differed by over a quarter at 17 of 48 sites of Ni, against 4% of the sites of most other elements.", "At Ni, Zn1 and Zn2, a coarser mesh of k-points may change the gradient by up to a quarter, or by 0.04 × 10²¹ V/m² where it is small.", "Where the asymmetry is near 1, Vzz's sign and axis say little."]}, "run_times": {"this_property": ["Our DFT code, r²SCAN single point with electric field gradients (7 atoms, 4,800 k-points): 58 s on 16 vCPUs (Intel Xeon).", "Our DFT code, r²SCAN single point with electric field gradients on a coarser k-mesh as a check (7 atoms, 2,304 k-points): 1.7 min on 4 vCPUs (Intel Xeon).", "Our DFT code, r²SCAN single point (7 atoms, 980 k-points): 54 s on 4 vCPUs (AMD EPYC).", "Together these used 26 vCPU-minutes."]}}